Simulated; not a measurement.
{"property": "migration barrier of a dopant or an impurity", "host": "TiO2", "host_structure": "anatase", "guest": "Ga", "defect": "interstitial Ga", "charge": 3, "unpaired_electrons": 0, "choice_of_charge": "A rough first look in r²SCAN tried the charges +3 and +1, and set aside +1, for which it had no lowest form that held its carriers. This one was taken as the only one left. It needn't be the stable one at a given Fermi level.", "definition": "The highest point of the lowest path that was found on which the guest can travel without end in at least one direction, counted from the defect's lowest form (a form is a relaxed local minimum), at a fixed charge and spin. As for diffusion in equilibrium, the path needn't pass through that form, though a guest that starts there has to get out of it first. The guest may take a host atom's site while that atom stays beside it (within 3.3 Å for the lowest form, unless the path has a lower one, and about 4.7 Å on the way, or 0.3 Å more in the larger cell). It leaves out the energy to form the defect, and any trapping at others.", "method": "Plane-wave PAW DFT in our DFT code, on the host's r²SCAN lattice, with the supercell fixed and all atoms free. Forms were relaxed from many starts and joined by climbing-image elastic bands, in r²SCAN at 420 eV, in 96 sites with one mean-value k-point. The search then went on from its low forms and hops in 216 sites with one mean-value k-point. In all it took 61 relaxations and 45 bands in r²SCAN. r²SCAN's barrier is from single points on the deciding structures, at 520 eV with 2×2×2 k-points. HSE06's adds to each of those the change from r²SCAN to HSE06 in the 96-site cell, where both relaxed the forms and the bands. HSE06 had no search of its own. The barrier has no spin polarisation. Single points at 420 eV, with the searches' k-points, then tested the lowest form and the highest saddle against r²SCAN's triplet and, if that lay under 2.5 eV above, against a start with opposite spins. Warnings about magnetism can come from those. A charged cell has a uniform background, and no correction, which would nearly cancel in a barrier. There is no zero-point, thermal, spin–orbit or added dispersion term.", "known_errors": "Against measured barriers of interstitials, r²SCAN missed 13 in covalent semiconductors, mostly silicon, by 0.11 eV on average (at worst 0.75 too low); 5 of H, Li and He in TiO₂, SnO₂ and In₂O₃ by 0.42 eV on average (at worst 1.15 too low); and 10 loosely measured ones, most in nitrides, by 0.43 eV on average (at worst 1.15 too low). HSE06 did about as well. None was of a halogen or in HfO₂, ZrO₂ or Al₂O₃, and a measured barrier can include trapping or be along a harder direction. The search can miss a lower form or path. A second one, with other random starts and twice the effort, moved 3 of 97 barriers by over 0.1 eV. VASP, on the same structures, came within 0.02 eV of 18 r²SCAN barriers of closed-shell defects in hosts with a gap, on average, and 0.11 at worst.", "migration_barrier_eV": {"r2SCAN": 0.87, "HSE06": 0.91}, "r2SCAN_barrier_is_for_travel": "in all three dimensions", "directions": {"about": "These are r²SCAN's as relaxed, and those by extent count from form A. Directions and planes are in the conventional cell, and stand for their equivalents, which together may span more dimensions than one path does. All but the lowest had a lighter search, and so are upper bounds.", "r2SCAN_barriers_by_extent_of_travel_eV": {"in all three dimensions": 0.87}}, "path": {"about": "Structures and energies here are r²SCAN's as relaxed, before the final single points, and energies count from form A. A letter stands for all of a form's copies by symmetry, and a hop may be taken either way. Up to five of the lowest forms are listed, with those on the path. Other atoms than those named may lie well off their sites.", "forms": {"A": {"r2SCAN_energy_eV": 0.0, "is": "Ga between the sites. Nearest to the guest are 5 O at 1.88 to 1.94 Å."}, "B": {"r2SCAN_energy_eV": 0.6, "is": "Ga on a site of Ti, with a displaced Ti atom 2.8 Å from it. Nearest to the guest are 6 O at 1.87 to 2.11 Å."}, "C": {"r2SCAN_energy_eV": 0.67, "is": "Ga on a site of Ti, with a displaced Ti atom 2.9 Å from it. Nearest to the guest are 6 O at 1.87 to 2.09 Å."}, "D": {"r2SCAN_energy_eV": 0.84, "is": "Ga between the sites. Nearest to the guest are 6 O at 1.88 to 2.02 Å."}}, "hops": [{"hop": 1, "between": ["A", "A"], "largest_moves": "Ga by 2.4 Å", "r2SCAN_energies_along_it_eV": [0.0, 0.43, 0.87, 0.87, 0.42, 0.0], "is_the_highest": true}], "a_sequence_of_hops_that_repeats": [1], "at_the_highest_saddle": "Nearest to the guest are 4 O at 1.86 to 1.91 Å and 2 O at 2.26 Å."}, "r2SCAN_as_relaxed_by_sites_in_the_supercell_eV": {"96": 0.84, "216": 0.87, "96, for the larger cell's form and saddle": 0.84}, "structures": {"about": "The cells are the host's r²SCAN ones. The atoms are those within 4.5 Å of the guest, in Å from it, as r²SCAN relaxed them. The saddle needn't lie beside the lowest form.", "space_group": "I4_1/amd (141)", "conventional_cell_ang": [[3.778, 0.0, 0.0], [0.0, 3.778, 0.0], [0.0, 0.0, 9.583]], "supercell_ang": [[0.0, 11.334, -9.583], [-11.334, 0.0, -9.583], [-11.334, 0.0, 9.583]], "lowest_form": ["Ga 0.00 0.00 0.00", "O 0.00 1.72 -0.77", "O 0.00 -1.72 -0.77", "O 1.90 0.00 -0.10", "O -1.90 0.00 -0.10", "O 0.00 0.00 1.94", "Ti 2.02 0.00 1.98", "Ti -2.02 0.00 1.98", "Ti -2.04 -2.02 -0.47", "Ti 2.04 2.02 -0.47", "Ti -2.04 2.02 -0.47", "Ti 2.04 -2.02 -0.47", "O -1.98 -1.90 1.51", "O 1.98 1.90 1.51", "O -1.98 1.90 1.51", "O 1.98 -1.90 1.51", "O 0.00 0.00 -3.21", "Ti 0.00 -1.91 -2.87", "Ti 0.00 1.91 -2.86", "O -1.89 -1.95 -2.41", "O 1.89 -1.95 -2.41", "O 1.89 1.95 -2.41", "O -1.89 1.95 -2.41", "O -1.86 -3.80 -0.07", "O 1.86 -3.80 -0.07", "O 1.86 3.81 -0.07", "O -1.86 3.81 -0.07", "O 1.84 0.00 3.85", "O -1.84 0.00 3.85", "O -3.83 -1.90 -0.86", "O -3.83 1.90 -0.86", "O 3.83 1.90 -0.86", "O 3.83 -1.90 -0.86", "O 0.00 -3.74 2.33", "Ti 0.00 0.00 4.41", "O 0.00 3.74 2.33", "O 3.83 0.00 2.35", "O -3.83 0.00 2.35"], "highest_saddle": ["Ga 0.00 0.00 0.00", "O 0.00 -1.26 1.37", "O 0.00 0.76 -1.71", "O -1.67 0.70 0.60", "O 1.67 0.70 0.60", "O -1.72 -1.15 -0.90", "O 1.73 -1.15 -0.90", "Ti -2.09 0.79 -1.48", "Ti 2.09 0.79 -1.48", "Ti -2.09 -1.32 1.10", "Ti 2.09 -1.32 1.10", "O 0.00 2.65 1.41", "O 2.01 2.59 -0.98", "O -2.01 2.59 -0.98", "Ti 1.90 2.66 1.03", "Ti -1.90 2.66 1.03", "O 0.00 -3.10 -1.77", "Ti 0.00 -1.20 3.42", "O -2.01 -3.10 0.63", "O 2.01 -3.10 0.63", "O -1.91 -1.23 2.99", "O 1.91 -1.23 2.99", "O 0.00 0.70 3.77", "Ti 0.00 0.72 -3.77", "Ti -1.88 -3.08 -1.39", "Ti 1.88 -3.08 -1.39", "O -1.91 0.74 -3.35", "O 1.91 0.74 -3.35", "O -3.85 -1.09 1.40", "O 3.85 -1.09 1.40", "Ti 0.00 2.61 3.40", "O -3.86 0.62 -1.77", "O 3.86 0.62 -1.77", "O 0.00 -1.17 -4.14", "O -1.89 2.62 2.99", "O 1.89 2.62 2.99"]}, "warnings_in_any_run_including_those_set_aside": {"cutoff_below_recommended": "The cutoff of 420 eV is below the recommended 500 eV.", "neb_end_point": "The last end point is at least 0.782 eV higher than another geometry on the same side of the energy maximum, so the barrier from this end point is underestimated.", "lost_moment": "An atom or the cell lost its initial magnetic moment."}, "run_times": ["a first look at one charge, with several r²SCAN relaxations side by side, in our DFT code (97 atoms): 158 s on 16 vCPUs (AMD EPYC).", "a stretch of the search, which is many r²SCAN relaxations and elastic bands, in our DFT code, 2 runs (97 to 217 atoms): 1,501 to 4,247 s each on 16 vCPUs (AMD EPYC).", "r²SCAN single point, in our DFT code, 2 runs (97 atoms): 24 to 29 s each on 16 vCPUs (AMD EPYC).", "r²SCAN single point, at the higher cutoff and on the finer mesh, in our DFT code, 2 runs (217 atoms): 200 to 210 s each on 16 vCPUs (AMD EPYC).", "relaxations in r²SCAN and then in HSE06, in our DFT code (97 atoms): 82 s on 16 vCPUs (AMD EPYC).", "elastic bands in r²SCAN and then in HSE06, with their ends' relaxations, in our DFT code (97 atoms): 514 s on 16 vCPUs (AMD EPYC).", "HSE06 single point, in our DFT code (97 atoms): 63 s on 16 vCPUs (AMD EPYC).", "r²SCAN single points that test a closed shell against spin-polarised states, in our DFT code, 3 runs (97 to 217 atoms): 68 to 308 s each on 16 vCPUs (AMD EPYC)."]}